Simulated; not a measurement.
{"formula": "Cs2Ba3(P2O7)2", "space_group": "P2_12_12_1", "property": "the band gap in the modified Becke–Johnson potential, a semilocal stand-in for a hybrid", "method": {"name": "the mBJ potential, starting from the crystal as relaxed in r²SCAN", "program": "VASP 6.6.1", "run_in": "mBJ", "in_general": "Tran and Blaha's potential (2009) is made for gaps. It is self-consistent on the ground state's structure and magnetic order, without spin–orbit coupling. In our tests against measured gaps, it erred by 0.2 eV without bias for 29 common s–p semiconductors, where r²SCAN was 0.55 too low. mBJ averaged 0.7 too low for wide-gap insulators, 0.4 for empty d shells and 1.3 for copper(I). Open d shells can be far off. VASP gives the potential and its levels, and our own scripts find the band edges.", "caveats": ["The authors of mBJ fitted its two parameters to the measured band gaps of 23 solids, and this crystal may have been among them."]}, "values": {"band_gap_in_mBJ_in_eV": 7.59, "excess_of_the_least_direct_gap_over_the_band_gap_in_mBJ_in_eV": 0}, "structure": {"cell": {"a": 9.017, "b": 9.641, "c": 18.807}, "sites": [["Cs", "4a", 0.0825, 0.1936, 0.127], ["Cs", "4a", 0.2288, 0.6663, 0.8285], ["Ba", "4a", 0.0644, 0.0309, 0.508], ["Ba", "4a", 0.0842, 0.1464, 0.8854], ["Ba", "4a", 0.2501, 0.6671, 0.1631], ["P", "4a", 0.0197, 0.8731, 0.0109], ["P", "4a", 0.1058, 0.9564, 0.714], ["P", "4a", 0.1195, 0.9558, 0.2951], ["P", "4a", 0.2153, 0.5902, 0.4936], ["O", "4a", 0.0034, 0.4832, 0.7254], ["O", "4a", 0.0318, 0.3076, 0.5585], ["O", "4a", 0.0361, 0.4877, 0.2299], ["O", "4a", 0.0463, 0.7649, 0.0681], ["O", "4a", 0.0886, 0.8145, 0.6809], ["O", "4a", 0.1139, 0.0735, 0.6598], ["O", "4a", 0.1162, 0.7156, 0.5045], ["O", "4a", 0.1173, 0.4655, 0.458], ["O", "4a", 0.1475, 0.9936, 0.3728], ["O", "4a", 0.1451, 0.9767, 0.0012], ["O", "4a", 0.1661, 0.3898, 0.9369], ["O", "4a", 0.1761, 0.8095, 0.2803], ["O", "4a", 0.2202, 0.4657, 0.0626], ["O", "4a", 0.2284, 0.0584, 0.2499]], "relaxed_in": "r²SCAN", "starting_structure": "a measured one from the Crystallography Open Database"}, "notes_on_the_results": {"notes": ["Band gap in mBJ, by VASP, on the structure that r²SCAN gave: 7.59 eV, direct, at Γ.", "The potential's strength c, which follows from the cell's mean of |∇ρ|/ρ, is 1.43. Becke and Johnson's own potential has c = 1.", "Band gap in r²SCAN itself, by our DFT code in the ground state: 5.53 eV, direct, at Γ."]}, "run_times": {"this_calculation": ["VASP, mBJ ground state and band-edge search (92 atoms, 8 k-points): 7.1 h on 16 vCPUs (AMD EPYC)."]}}